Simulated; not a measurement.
{"formula": "NaSbBr4", "space_group": "C2/c", "property": "effective masses", "method": {"name": "r²SCAN+rVV10 without spin–orbit coupling or phonons, as the bare bands' conductivity masses, averaged over each edge's carriers at 300 K", "program": "The DFT code and BoltzTraP2 26.3.1", "known_error": "In our tests against HSE06 with spin–orbit coupling, r²SCAN's mean masses were 8% off for the electrons of 12 semiconductors and 13% off for the holes of nine, which were mostly too light."}, "notes": ["A carrier's mass is the harmonic mean over directions.", "The distance to the next band is the least at one k-point, among the states within 0.1 eV of the edge.", "Spin–orbit coupling on its heavy atoms can change the masses markedly.", "Coordinates of k are in the reciprocal axes of the conventional cell.", "The remaining notes are on the crystal's structure and ground state.", "The gap of a halide in r²SCAN+rVV10 is typically 25 to 35% too narrow, by our tests.", "With spin–orbit coupling a gap in r²SCAN+rVV10 is usually too narrow, so it needn't be nearer the real one than the gap without."], "structure": {"cell": {"a": 8.45, "b": 15.693, "c": 7.071, "beta": 125.51}, "sites": [["Na", "4e", 0, 0.0855, 0.25], ["Sb", "4e", 0, 0.5815, 0.25], ["Br", "8f", 0.206, 0.305, 0.7177], ["Br", "8f", 0.2362, 0.0597, 0.7614]], "relaxed_in": "r²SCAN+rVV10", "starting_structure": "a calculated one from the Alexandria database"}, "values": {"electron_mass_mₑ": 1.3, "electron_masses_by_direction_mₑ": {"at 2° from the normal to the ab plane": 0.62, "at 2° from a": 2.9, "along b": 3.5}, "electron_mass_within_layers_mₑ": 1.0, "electron_density_of_states_mass_mₑ": 2.5, "effective_density_of_conduction_states_at_300_K_per_cm3": 9.7e+19, "conduction_bottom_at": "near k = (0.25, 1, 0.09)", "distance_to_the_next_conduction_band_eV": 0.25, "hole_mass_mₑ": 1.8, "hole_masses_by_direction_mₑ": {"along b": 1.2, "at 12° from c": 1.4, "at 12° from the normal to the bc plane": 6.7}, "hole_mass_within_layers_mₑ": 2.4, "hole_density_of_states_mass_mₑ": 3.2, "effective_density_of_valence_states_at_300_K_per_cm3": 1.4e+20, "valence_top_at": "near k = (0.25, 1, 0.09)", "distance_to_the_next_valence_band_eV": 0.06}, "ground_state": {"method": "r²SCAN+rVV10", "program": "dft", "energy_above_hull_meV_per_atom": 19, "magnetic_order": "none"}, "run_times": {"this_property": ["r²SCAN+rVV10 single point with band energies, 6 runs (12 atoms, 36 k-points): from 7 s (bands at 246 k-points) to 18 s (bands at 48 k-points) on 16 vCPUs, summing to 66 s.", "r²SCAN+rVV10 single point with band energies (12 atoms, 36 k-points, bands at 2 k-points): 12 s on 4 vCPUs (Intel Xeon).", "BoltzTraP2, band interpolation and Boltzmann transport (12 atoms, 5 bands, 562 irreducible k-points): 29 s on 4 vCPUs (AMD EPYC).", "Together these used 20 vCPU-minutes."]}}